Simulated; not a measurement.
{"property": "formation energy and charge levels of a defect in a 2D semiconductor or insulator", "host": "monolayer MoSe₂ (2H)", "formula": "MoSe2", "defect": "vanadium (V) on a site of Mo beside N on a site of Se", "symbol": "V_Mo–N_Se", "series": ["Atoms on a site of Mo, beside N on a site of Se, in monolayer MoSe₂, with what is put in changing", "Monolayers with V on the site of a cation beside N on the site of an anion, with the host changing"], "method": "Plane-wave PAW DFT in our DFT code, on a free-standing monolayer that repeats only in its plane, with no symmetry and no vibrations. r²SCAN+rVV10 made 71 rough relaxations in a cell of 48 sites at one k-point, from different sites, remade bonds, random moves and net spins, and from the lowest neutral shapes among 120 relaxations in a learned potential. The search had no starts from the learned potential PET-MAD. In 3,051 other cases its starts gave a neutral form over 0.1 eV (4% of a typical gap) below the other first starts' in 1.0%, and such a form of another defect in 2.4%. That test covered only neutral states. r²SCAN+rVV10 relaxed the lowest few at each charge in the main cell of 108 sites at Γ, and HSE06, which has no dispersion here, relaxed the lowest few of those, and each charge's shape at the next. r²SCAN+rVV10 also tried HSE06's lowest. rev-vdW-DF2 relaxed only r²SCAN+rVV10's lowest, or failing that HSE06's. Each of these three functionals has its own lattice, which is held. Forces were brought under 0.025 eV/Å. The charges from −2 to +2 were tried. The screened hybrid is a single point on HSE06's structure. It is r²SCAN with a share of exact exchange that follows the sheet's calculated screening, from 6% at short range to 100% at long range. Spin–orbit coupling is only in the values that name it, which are single points with any moment along the normal. Each listed charge's lowest state in the main cell was tested by our DFT code's search for lower electronic states. A charged cell is corrected to a lone defect by our own form of the dielectric-slab correction (after Komsa and others, Phys. Rev. X 4, 031044), with r²SCAN+rVV10's static polarisabilities and the far atoms' potentials.", "lab_check_and_known_error": "This kind missed its lab check for levels, sites and ionisation energies, and passed it for the type of doping. The levels were measured by tunnelling in Mo and W dichalcogenides on substrates, while these sheets are free, and are themselves uncertain by 0.1 to 0.35 eV. With spin–orbit shifts added, HSE06's one-electron levels missed 21 measured depths by 0.30 eV on average (14% of the gap, against a mark of 10%), mostly by being shallower, and ordered 87% of clearly different pairs rightly. Its charge transition levels missed 12 by 0.29 eV (15%), the screened hybrid's by 0.27 (14%), and both ordered only 55% rightly. HSE06 had the measured type of doping in 24 of 26 cases, and the site, shape or spin in 10 of 14, some of them measured on thicker crystals, and two hosts' ionisation energies missed by 3% on average. Before doubtful measurements were set aside those were 25 of 29, 10 of 15 and, for three hosts, 6%. No formation energy was checked against a measurement. In r²SCAN+rVV10, and mostly in Mo and W dichalcogenides, a cell about twice as large moved formation energies and levels by 0.02 eV on average (under 1% of the mean energy or gap), though a shallow carrier's can move by 0.2. In that functional VASP repeated 49 formation energies to 0.02 eV on average (0.7% of their mean size), and 99 levels to under 0.01 eV (0.3% of the gap). In 59 cases from across this kind, a search with three times the starts found an HSE06 state that was over 0.1 eV lower (4% of a typical gap) at 10 of 195 charges, by up to 0.85 eV, though at none in a Mo or W dichalcogenide.", "definitions": "A defect counts as named while its guests stay near their sites and no other atom leaves its own by most of a bond. Other defects of the same atoms, such as swaps, weren't searched in full. Charge transition levels are thermodynamic, between the lowest shapes and spins found at each charge, and include the weakly screened energy of charging a sheet in vacuum. Of the band gaps, only the screened hybrid's and G₀W₀'s have that energy too, so a level just beyond another method's edge (a negative depth) can be inside a free sheet's gap. The screened hybrid's depths can be a few tenths of an eV too large, as its gap is mostly wider than G₀W₀'s and lacks spin–orbit coupling. A substrate or a dielectric would narrow the gap, and make donors and acceptors shallower. A carrier spreads over the cell if its mean weight on the outer half of the atoms is over 60% of that on all. A charge that is only such a carrier isn't counted, and a method that doesn't hold a charge has no value for its levels. A defect that is positive at mid-gap acts as a donor, and one that is negative as an acceptor, while a neutral one may still be a deep trap. There two charges are given where a level lies within 0.1 eV, and a neutral defect's spread carrier counts as given up. The screening length is 2π times the in-plane polarisability. One-electron levels are Kohn–Sham eigenvalues above that method's valence band, aligned by the far atoms with no charge correction. They're among the ten bands on either side of the last filled one, less those that spread over the cell. Without spin or spin–orbit coupling each holds two electrons. HSE06's solid reservoirs have r²SCAN+rVV10's cells, which are scaled to its own minimum unless they hold layers, chains or molecules. In a limit that is rich in one of the host's elements, the monolayer sets the other's, and no further compound is considered. A method in which the monolayer is unstable against its elements has no such limits. Heights count from the bent sheet, and nearest atoms are in Å from the defect's middle, with z along the normal. Moments are Hirshfeld's. A small v is a vacancy.", "notes": ["HSE06 suits metals poorly, so its formation energies that rest on metallic vanadium are less sure, though the levels don't rest on that. In HSE06, r²SCAN+rVV10 and rev-vdW-DF2 that metal has a cohesion of about 3.5, 4.9 and 5.6 eV an atom.", "In HSE06 the level to the charge +2 lies well inside the valence band, and isn't listed.", "In the screened hybrid the charge +1 is stable over less than 0.15 eV, which is within the method's error.", "In HSE06 the charge -2 is stable over less than 0.15 eV, which is within the method's error."], "host_values": {"lattice_constants_Å": {"HSE06": [3.281], "r²SCAN+rVV10": [3.304], "rev-vdW-DF2": [3.304]}, "bonds_in_HSE06_Å": {"Mo–Se": [2.51]}, "band_gap_eV": {"HSE06": 1.98, "screened hybrid": 2.44, "r²SCAN+rVV10": 1.57, "rev-vdW-DF2": 1.49, "r²SCAN+rVV10 with spin–orbit coupling": 1.46, "G₀W₀ from r²SCAN, on HSE06's structure": 2.18}, "valence_band_from_the_vacuum_eV": {"HSE06": -5.72, "screened hybrid": -5.99, "r²SCAN+rVV10": -5.58, "rev-vdW-DF2": -5.53, "r²SCAN+rVV10 with spin–orbit coupling": -5.48}, "static_screening_length_in_r²SCAN+rVV10_Å": 49.5, "carriers_trapped_by_the_perfect_sheet": {"about": "In the same cells and methods, the sheet with no defect was searched for a pair of holes or of electrons that traps itself, from joined atoms and broken bonds, and in HSE06 for a single carrier, from a few distortions. A positive depth means that they are lower trapped than in the band, and a negative one that the state is metastable. No barrier to trapping was calculated, and none of this was checked against a measurement.", "states": [{"carriers": "an electron", "structure_in_HSE06": "No bond is made or broken. The largest moment is 0.53 μB, on Mo.", "transition": "(0/-1)", "below_the_conduction_band_eV": {"HSE06": -0.29, "screened hybrid": -0.07}}]}, "formation_energy_eV_per_formula_unit": {"HSE06": -2.31, "r²SCAN+rVV10": -2.05, "rev-vdW-DF2": -1.85}}, "formation_energy_when_neutral_eV": {"from non-magnetic bcc V, N₂ gas, bcc Mo and solid Se (P3_121)": {"HSE06": 1.75, "r²SCAN+rVV10": 1.25, "rev-vdW-DF2": 1.14}, "on the two limits": "They are lower bounds, since a guest's own compounds with the host's elements may form first, which can raise them by several eV.", "Mo-rich, with V from non-magnetic bcc V and N from N₂ gas": {"HSE06": 0.6, "r²SCAN+rVV10": 0.23, "rev-vdW-DF2": 0.21}, "Se-rich, with V from non-magnetic bcc V and N from N₂ gas": {"HSE06": -0.56, "r²SCAN+rVV10": -0.79, "rev-vdW-DF2": -0.71}}, "energy_to_part_it_into_its_two_neutral_defects_eV": {"HSE06": 0.32, "r²SCAN+rVV10": 0.37, "rev-vdW-DF2": 0.39}, "charge_with_the_Fermi_level_at_mid_gap": {"HSE06": "0 or -1", "screened hybrid": "0 or -1", "r²SCAN+rVV10": "0 or -1", "rev-vdW-DF2": "0 or -1"}, "charges_stable_within_the_gap": {"HSE06": [0, -1, -2], "screened hybrid": [1, 0, -1, -2]}, "charge_transition_levels": [{"transition": "(+1/0)", "from_the_vacuum_eV": {"HSE06": -5.85, "screened hybrid": -5.86}, "above_the_valence_band_eV": {"HSE06": -0.12, "screened hybrid": 0.12}, "below_the_conduction_band_eV": {"HSE06": 2.1, "screened hybrid": 2.31}}, {"transition": "(0/-1)", "from_the_vacuum_eV": {"HSE06": -4.82, "screened hybrid": -4.81, "r²SCAN+rVV10": -4.78, "rev-vdW-DF2": -4.75, "r²SCAN+rVV10 with spin–orbit coupling": -4.77}, "above_the_valence_band_eV": {"HSE06": 0.9, "screened hybrid": 1.17, "r²SCAN+rVV10": 0.8, "rev-vdW-DF2": 0.78, "r²SCAN+rVV10 with spin–orbit coupling": 0.71}, "below_the_conduction_band_eV": {"HSE06": 1.07, "screened hybrid": 1.26, "r²SCAN+rVV10": 0.77, "rev-vdW-DF2": 0.71, "r²SCAN+rVV10 with spin–orbit coupling": 0.75}}, {"transition": "(-1/-2)", "from_the_vacuum_eV": {"HSE06": -3.86, "screened hybrid": -3.87, "r²SCAN+rVV10": -3.87, "rev-vdW-DF2": -3.89, "r²SCAN+rVV10 with spin–orbit coupling": -3.86}, "above_the_valence_band_eV": {"HSE06": 1.87, "screened hybrid": 2.11, "r²SCAN+rVV10": 1.71, "rev-vdW-DF2": 1.64, "r²SCAN+rVV10 with spin–orbit coupling": 1.62}, "below_the_conduction_band_eV": {"HSE06": 0.11, "screened hybrid": 0.32, "r²SCAN+rVV10": -0.14, "rev-vdW-DF2": -0.15, "r²SCAN+rVV10 with spin–orbit coupling": -0.15}}], "agreement_of_the_methods": "HSE06, r²SCAN+rVV10 and rev-vdW-DF2 agree on the sign of the formation energy from the elements, and span 0.61 eV, or 35% of the largest. HSE06, screened hybrid, r²SCAN+rVV10 and rev-vdW-DF2 agree on its charge at mid-gap, though a level lies close to there. From the vacuum, the 2 functionals' (+1/0) levels span 0.01 eV, or 1% of HSE06's gap. From the vacuum, the 4 functionals' (0/-1) levels span 0.07 eV, or 4% of HSE06's gap. From the vacuum, the 4 functionals' (-1/-2) levels span 0.03 eV, or 2% of HSE06's gap.", "states": [{"charge": 1, "method": "HSE06", "net_spin_μB": 1, "structure": "One V lies 0.14 Å sideways from a site of Mo, with 1 N at 1.80 Å, 5 Se at 2.50 (×2), 2.52 (×2) and 2.57 Å and 6 Mo at 3.09 (×2), 3.31 (×2) and 3.39 (×2) Å. One N lies 0.91 Å inwards and 0.11 Å sideways from a site of Se, with 1 V at 1.80 Å and 2 Mo at 2.02 Å. The two sites are 2.51 Å apart. The V and the N are 1.80 Å apart.", "largest_moments_μB": ["V 0.59", "Mo 0.33", "Mo 0.33", "N -0.13", "Mo 0.12", "Mo 0.12", "Mo -0.10"], "Bader_charges_e": ["V +1.46", "N -1.19"], "one_electron_levels_in_the_gap_eV": {"HSE06": ["0.80: up, empty, 44% on Mo, 35% on Se, 16% on N, 5% on V", "1.74: up, empty, 55% on Mo, 27% on V, 17% on Se", "1.80: up, empty, 79% on Mo, 18% on Se", "0.47: down, empty, 61% on Mo, 25% on Se, 10% on V", "0.75: down, empty, 46% on Mo, 35% on Se, 10% on N, 9% on V"]}, "charge_correction_eV": 0.7, "nearest_atoms": ["V 0.00 -0.82 -0.06", "N 0.00 0.82 0.67", "Mo 1.54 1.86 -0.12", "Mo -1.54 1.86 -0.12", "Se 1.60 -1.84 1.57", "Se -1.61 -1.84 1.57", "Se 1.64 -1.89 -1.65", "Se -1.64 -1.89 -1.65", "Se 0.00 0.93 -1.94", "Se 3.19 0.93 1.59", "Se -3.19 0.93 1.59", "Se -1.60 3.72 1.58", "Se 1.60 3.72 1.58", "Mo 1.64 -3.80 -0.01", "Mo -1.64 -3.80 -0.01", "Mo -3.31 -0.97 -0.03", "Mo 3.31 -0.97 -0.03"], "next_states_found": [{"higher_by_eV": {"HSE06": 0.26}, "net_spin_μB": 3, "structure": "One V lies 0.23 Å sideways from a site of Mo, with 1 N at 1.81 Å, 5 Se at 2.51 (×2) and 2.54 (×3) Å and 6 Mo at 3.02 (×2), 3.32 (×2) and 3.51 (×2) Å. One N lies 0.81 Å inwards and 0.05 Å sideways from a site of Se, with 1 V at 1.81 Å and 2 Mo at 2.03 Å. The two sites are 2.52 Å apart. The V and the N are 1.81 Å apart."}]}, {"charge": 0, "method": "HSE06", "net_spin_μB": 0, "structure": "One V lies 0.15 Å sideways from a site of Mo, with 1 N at 1.82 Å, 5 Se at 2.50 (×4) and 2.55 Å and 6 Mo at 3.04 (×2), 3.31 (×2) and 3.40 (×2) Å. One N lies 0.89 Å inwards and 0.09 Å sideways from a site of Se, with 1 V at 1.82 Å and 2 Mo at 1.99 Å. The two sites are 2.52 Å apart. The V and the N are 1.83 Å apart.", "Bader_charges_e": ["V +1.46", "N -1.20"], "one_electron_levels_in_the_gap_eV": {"HSE06": ["0.82: empty, 45% on Mo, 35% on Se, 13% on N, 7% on V"], "r²SCAN+rVV10 with spin–orbit coupling": ["0.43 (×2): empty"]}, "nearest_atoms": ["V 0.00 -0.83 -0.09", "N 0.00 0.83 0.68", "Mo 1.54 1.80 -0.13", "Mo -1.54 1.79 -0.13", "Se 1.60 -1.84 1.54", "Se -1.60 -1.84 1.54", "Se 1.63 -1.90 -1.65", "Se -1.63 -1.90 -1.65", "Se 0.00 0.90 -1.96", "Se -1.60 3.68 1.56", "Se 3.19 0.92 1.59", "Se -3.19 0.92 1.59", "Se 1.60 3.68 1.56", "Mo 1.65 -3.80 -0.02", "Mo -1.65 -3.80 -0.02", "Mo -3.31 -0.97 -0.04", "Mo 3.31 -0.97 -0.04"], "next_states_found": [{"higher_by_eV": {"HSE06": 0.24}, "net_spin_μB": 2, "structure": "One V lies 0.21 Å sideways from a site of Mo, with 1 N at 1.88 Å, 5 Se at 2.51 Å and 6 Mo at 2.97 (×2), 3.30 (×2) and 3.49 (×2) Å. One N lies 0.79 Å inwards from a site of Se, with 1 V at 1.88 Å and 2 Mo at 1.98 Å. The two sites are 2.51 Å apart. The V and the N are 1.87 Å apart."}]}, {"charge": -1, "method": "HSE06", "net_spin_μB": 1, "structure": "One V lies 0.18 Å sideways from a site of Mo, with 1 N at 1.85 Å, 5 Se at 2.50 (×4) and 2.52 Å and 6 Mo at 3.01 (×2), 3.29 (×2) and 3.43 (×2) Å. One N lies 0.83 Å inwards and 0.07 Å sideways from a site of Se, with 1 V at 1.85 Å and 2 Mo at 2.00 Å. The two sites are 2.51 Å apart. The V and the N are 1.86 Å apart.", "largest_moments_μB": ["N 0.25", "Mo 0.20", "Mo 0.20", "V -0.12", "Mo 0.05", "Mo 0.05", "Se 0.05"], "Bader_charges_e": ["V +1.46", "N -1.20"], "one_electron_levels_in_the_gap_eV": {"HSE06": ["0.37: up, filled, 47% on Mo, 34% on Se, 11% on N, 9% on V", "0.12: down, filled, 68% on Mo, 23% on Se, 8% on V", "0.16: down, filled, 63% on Mo, 25% on Se, 11% on V", "1.14: down, empty, 44% on Mo, 35% on Se, 15% on N, 6% on V"], "r²SCAN+rVV10 with spin–orbit coupling": ["0.13: filled", "0.37: filled", "0.69: empty"]}, "charge_correction_eV": 0.74, "nearest_atoms": ["V 0.00 -0.83 -0.10", "N 0.00 0.83 0.74", "Mo -1.53 1.77 -0.13", "Mo 1.53 1.77 -0.13", "Se -1.57 -1.86 1.54", "Se 1.57 -1.86 1.55", "Se 1.61 -1.93 -1.66", "Se -1.61 -1.93 -1.66", "Se 0.00 0.87 -1.96", "Se 3.18 0.89 1.58", "Se -1.60 3.64 1.57", "Se 1.60 3.64 1.57", "Se -3.18 0.89 1.58", "Mo 1.64 -3.84 -0.02", "Mo -1.64 -3.84 -0.02", "Mo 3.29 -0.99 -0.05", "Mo -3.29 -0.99 -0.05"]}, {"charge": -2, "method": "HSE06", "net_spin_μB": 0, "structure": "One V lies 0.05 Å along the normal and 0.21 Å sideways from a site of Mo, with 1 N at 1.89 Å, 5 Se at 2.49 Å and 6 Mo at 2.96 (×2), 3.28 (×2) and 3.46 (×2) Å. One N lies 0.77 Å inwards from a site of Se, with 1 V at 1.89 Å and 2 Mo at 1.99 Å. The two sites are 2.51 Å apart. The V and the N are 1.88 Å apart.", "Bader_charges_e": ["V +1.46", "N -1.24"], "one_electron_levels_in_the_gap_eV": {"HSE06": ["0.18: filled, 66% on Mo, 24% on Se, 8% on V", "0.24: filled, 62% on Mo, 28% on Se, 9% on V", "0.67: filled, 45% on Mo, 34% on Se, 13% on N, 8% on V"], "r²SCAN+rVV10 with spin–orbit coupling": ["0.08 (×2): filled", "0.21 (×2): filled", "0.62 (×2): filled"]}, "charge_correction_eV": 2.94, "nearest_atoms": ["V 0.00 -0.82 -0.12", "N 0.00 0.82 0.80", "Mo 1.50 1.73 -0.12", "Mo -1.50 1.73 -0.13", "Se 1.54 -1.88 1.55", "Se -1.54 -1.87 1.54", "Se 1.59 -1.95 -1.67", "Se -1.59 -1.95 -1.67", "Se 0.00 0.84 -1.97", "Se 3.18 0.87 1.58", "Se -3.18 0.87 1.58", "Se -1.60 3.61 1.58", "Se 1.60 3.61 1.58", "Mo 3.27 -1.02 -0.05", "Mo -3.27 -1.02 -0.06", "Mo 1.62 -3.88 -0.03", "Mo -1.62 -3.88 -0.03"]}], "run_times": ["r²SCAN+rVV10 single point in our DFT code (48 atoms): 16 s on 4 vCPUs (AMD EPYC).", "r²SCAN+rVV10 rough relaxations of the search, up to eight in turn, in our DFT code, 18 runs (48 atoms): 67 to 2,170 s each on 4 vCPUs (AMD EPYC, AMD EPYC 9755).", "relaxations with a learned potential, and not DFT (48 atoms): 9 s on one shared H100.", "r²SCAN+rVV10 single point in our DFT code, 5 runs (108 atoms): 47 to 234 s each on 16 vCPUs (AMD EPYC, AMD EPYC 9755).", "r²SCAN+rVV10 relaxation in our DFT code, 10 runs (108 atoms): 58 to 440 s each on 16 vCPUs (AMD EPYC, AMD EPYC 9755, Intel Xeon, Intel Xeon 6975P-C).", "HSE06 single point in our DFT code (108 atoms): 20 s on one H200.", "HSE06 relaxation in our DFT code, 7 runs (108 atoms): 14 to 55 s each on one H200.", "HSE06 relaxation in our DFT code, 3 runs (108 atoms): 18 to 34 s each on one H100.", "HSE06 search for a lower electronic state in our DFT code, 5 runs (108 atoms): 96 to 190 s each on one H100.", "screened hybrid single point in our DFT code (108 atoms): 43 s on one H200.", "screened hybrid single point with a search for a lower electronic state in our DFT code, 5 runs (108 atoms): 59 to 177 s each on one H100.", "rev-vdW-DF2 single point in our DFT code (108 atoms): 37 s on 16 vCPUs (AMD EPYC).", "rev-vdW-DF2 relaxation with a search for a lower electronic state in our DFT code, 5 runs (108 atoms): 157 to 633 s each on 16 vCPUs (AMD EPYC 9755, Intel Xeon 6975P-C).", "r²SCAN+rVV10 search for a lower electronic state in our DFT code, 3 runs (108 atoms): 942 to 1,197 s each on 16 vCPUs (AMD EPYC 9755).", "r²SCAN+rVV10 spin–orbit single point in our DFT code (108 atoms): 20 s on one H200.", "r²SCAN+rVV10 spin–orbit single point with a search for a lower electronic state in our DFT code, 3 runs (108 atoms): 26 to 59 s each on one H100."]}